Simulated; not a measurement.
{"formula": "Cs2TeF6", "space_group": "P6_3mc", "property": "relaxed structure and formation energy", "method": {"name": "r²SCAN", "program": "dft", "known_error": "On oxides and halides in our tests, it missed measured formation enthalpies by 0.07 eV per atom and volumes by 1% on average. Its competing phases and elements may have used any of our builds. Put on one zero, their energies agreed within 0.13 meV per atom in nine of ten, but about one magnetic run in fifty ended in another state."}, "notes": ["A learned potential took the relaxation's first steps, and DFT finished it. No distortion of lower symmetry was looked for, except any that an order of spins or orbitals brings, so the crystal may be unstable against one.", "The values with spin–orbit coupling rest on a further run, with no atom moved. All the others leave it out.", "The hull is built from a list of measured and predicted phases of these elements, in the same method. Most of those were relaxed by a learned potential and then loosely by DFT, which in a few left the potential's cell as it was.", "A label such as Cs1 counts that element's sites, in the structure's order.", "The formation energy is relative to bcc Cs, trigonal Te and F₂ molecules.", "The gap of a halide in r²SCAN is typically 25 to 35% too narrow, by our tests.", "With spin–orbit coupling a gap in r²SCAN is usually too narrow, so it needn't be nearer the real one than the gap without."], "structure": {"cell": {"a": 6.884, "c": 9.363}, "sites": [["Cs", "2a", 0, 0, 0], ["Cs", "2b", "1/3", "2/3", 0.2479], ["Te", "2b", "1/3", "2/3", 0.8108], ["F", "6c", 0.1607, 0.8393, 0.7478], ["F", "6c", 0.4573, 0.5427, 0.9507]], "relaxed_in": "r²SCAN", "before_relaxation": {"source": "a guess, made by putting other elements into another crystal's structure, and relaxing or resizing it with learned potentials", "space_group": "P6_3mc", "cell": {"a": 6.803, "c": 9.497}, "sites": [["Cs", "2a", 0, 0, 0], ["Cs", "2b", "1/3", "2/3", 0.2433], ["Te", "2b", "1/3", "2/3", 0.8128], ["F", "6c", 0.1597, 0.8403, 0.747], ["F", "6c", 0.4597, 0.5403, 0.9519]]}}, "values": {"formation_energy_eV_per_atom": -2.658, "energy_above_hull_meV_per_atom": 0, "cohesive_energy_eV_per_atom": 3.65, "band_gap_eV": 4.78, "gap_is_direct": false, "least_direct_gap_eV": 4.8, "density_g_per_cm3": 4.39, "volume_Å3_per_atom": 21.35, "magnetic_order": "none", "formation_energy_with_spin_orbit_eV_per_atom": -2.649, "band_gap_with_spin_orbit_eV": 4.66, "least_direct_gap_with_spin_orbit_eV": 4.68, "dimensions_of_bonding": 3, "is_polar": true, "nearest_neighbours_Å": {"Te–F": 1.98, "Cs–F": 3.01}, "neighbours": {"Cs1": "12 F (3 at 3.01, 3 at 3.04 and 6 at 3.51 Å) [distorted CsF₁₂ cuboctahedron]", "Cs2": "12 F (3 at 3.14, 3 at 3.15 and 6 at 3.44 Å) [distorted CsF₁₂ anticuboctahedron]", "Te": "6 F (3 at 1.98 and 3 at 2.14 Å)", "F1": "1 Te at 2.14 Å and 4 Cs (1 at 3.01, 1 at 3.04 and 2 at 3.44 Å)", "F2": "1 Te at 1.98 Å and 4 Cs (1 at 3.14, 1 at 3.15 and 2 at 3.51 Å)"}, "lowest_mixture_of_other_formulas": [{"formula": "CsTeF5", "space_group": "Pnma", "share_of_atoms": 0.778, "formation_energy_eV_per_atom": -2.588, "structure_is_from": "the Materials Project"}, {"formula": "CsF", "space_group": "Fm-3m", "share_of_atoms": 0.222, "formation_energy_eV_per_atom": -2.856, "structure_is_from": "the Materials Project"}], "energy_above_that_mixture_meV_per_atom": -10}, "notes_on_the_results": {"notes": ["Another structure of this formula, one from our own calculations in space group P31c, lies 4 meV per atom below the crystal, which counts as a tie, and has nearly the same volume.", "The relaxed crystal is itself among the listed phases, one built by analogy with a form of Rb₂GeF₆.", "No moments survive from a start with parallel spins.", "The band gap is indirect, from M to Γ. The least direct gap lies at Γ."]}, "run_times": {"relaxation_and_ground_state": ["The learned potential PET-MAD, first guess at the structure, which DFT may not use (18 atoms): 11 s on 4 vCPUs (Intel Xeon).", "r²SCAN single point, 3 runs (18 atoms): from 12 s (3×3×3 k-mesh) to 34 s (144 k-points) on 4 vCPUs, summing to 65 s.", "r²SCAN relaxation (18 atoms, 48 k-points, 7 steps): 23 s on 4 vCPUs (AMD EPYC).", "r²SCAN single point with band energies (18 atoms, 48 k-points, bands at 33 k-points): 8 s on 16 vCPUs (AMD EPYC).", "r²SCAN single point with band energies (18 atoms, 48 k-points, bands at 18 k-points): 36 s on 4 vCPUs (Intel Xeon).", "r²SCAN+SOC single point with band energies, 2 runs (18 atoms, 3×3×3 k-mesh): 15 s (bands at 10 k-points) and 15 s (with a search for the band edges over many further k-points) on 16 vCPUs (AMD EPYC).", "Together these used 19 vCPU-minutes."]}}